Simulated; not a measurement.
{"formula": "SrAg2In5", "space_group": "Immm", "property": "plasma frequency and Fermi velocity", "method": {"name": "r²SCAN", "program": "The DFT code and BoltzTraP2 26.3.1", "known_error": "In our tests on 28 metals, its plasma frequencies missed the measured ones by 13% in the median and were mostly too high, most of all in the magnets Fe and FeSn, at 1.7 and 2.6 times the measured."}, "notes": ["BoltzTraP2 interpolated the bands from 1272 irreducible k-points. The sums over the Fermi surface are at 300 K, without spin–orbit coupling. The plasma frequency is Drude's, unscreened. All electrons are taken to have one mean free path λ, which isn't calculated. Correlations that make electrons heavier are left out."], "structure": {"cell": {"a": 4.453, "b": 8.169, "c": 11.058}, "sites": [["Sr", "2a", 0, 0, 0], ["Ag", "4j", 0.5, 0, 0.2439], ["In", "2d", 0.5, 0, 0.5], ["In", "8l", 0, 0.1913, 0.3548]], "relaxed_in": "r²SCAN", "starting_structure": "a calculated one from the Alexandria database"}, "values": {"plasma_frequency_eV": 5.01, "rms_fermi_velocity_1e5_m_per_s": 8.84, "resistivity_times_mean_free_path_1e-16_ohm_m2": 18.0, "lowest_plasma_frequency_eV": 4.38, "highest_plasma_frequency_eV": 5.73, "resistivity_times_mean_free_path_along_best_axis_1e-16_ohm_m2": 13.9, "resistivity_times_mean_free_path_along_worst_axis_1e-16_ohm_m2": 22.5}, "ground_state": {"method": "r²SCAN", "program": "dft", "energy_above_hull_meV_per_atom": 21, "magnetic_order": "none"}, "notes_on_the_results": {"notes": ["The plasma frequency is 5.73 eV along a, 4.84 along c and 4.38 along b, with a root mean square of 5.01. On their own k-mesh, these sums have 0.31 states per eV and atom at the Fermi level.", "The resistivity times λ is 13.9 × 10⁻¹⁶ Ω m² along a, 19.9 along c and 22.5 along b, with a harmonic mean of 18.0."]}, "run_times": {"this_property": ["r²SCAN single point with band energies (8 atoms, 288 k-points, bands at 78 k-points): 19 s on 4 vCPUs (AMD EPYC).", "r²SCAN single point with band energies, 6 runs (8 atoms, 288 k-points): from 13 s (bands at 188 k-points) to 28 s (bands at 1,272 k-points) on 16 vCPUs (AMD EPYC), summing to 2.0 min.", "BoltzTraP2, band interpolation and Boltzmann transport, 4 runs (8 atoms, 4 bands): from 9 s (78 irreducible k-points) to 17 s (1,272 irreducible k-points) on 4 vCPUs (AMD EPYC), summing to 45 s.", "Together these used 36 vCPU-minutes."]}}